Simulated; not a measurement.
{"formula": "Y3ONS2", "space_group": "C2/m", "property": "effective masses", "method": {"name": "r²SCAN without spin–orbit coupling or phonons, as the bare bands' conductivity masses, averaged over each edge's carriers at 300 K", "program": "The DFT code and BoltzTraP2 26.3.1", "known_error": "In our tests against HSE06 with spin–orbit coupling, r²SCAN's mean masses were 8% off for the electrons of 12 semiconductors and 13% off for the holes of nine, which were mostly too light."}, "notes": ["A carrier's mass is the harmonic mean over directions.", "The distance to the next band is the least at one k-point, among the states within 0.1 eV of the edge.", "Coordinates of k are in the reciprocal axes of the conventional cell.", "The remaining notes are on the crystal's structure and ground state.", "The gap in r²SCAN is typically 20 to 30% too narrow, by our tests."], "structure": {"cell": {"a": 15.134, "b": 3.825, "c": 9.522, "beta": 99.54}, "sites": [["Y", "4i", 0.0524, 0, 0.2625], ["Y", "4i", 0.1967, 0, 0.672], ["Y", "4i", 0.3895, 0, 0.0555], ["O", "4i", 0.4599, 0, 0.8613], ["N", "4i", 0.0951, 0, 0.8055], ["S", "4i", 0.2152, 0, 0.1519], ["S", "4i", 0.3648, 0, 0.5302]], "relaxed_in": "r²SCAN", "starting_structure": "a calculated one, made by putting other elements into a structure from the Materials Project or the Crystallography Open Database and relaxing it with the learned potential PET-OMat"}, "values": {"electron_mass_mₑ": 1.1, "electron_masses_by_direction_mₑ": {"along b": 0.46, "at 5° from c": 2.3, "at 5° from the normal to the bc plane": 7.2}, "electron_density_of_states_mass_mₑ": 1.7, "effective_density_of_conduction_states_at_300_K_per_cm3": 5.7e+19, "conduction_bottom_at": "zone-boundary point k = (1, 0, 0)", "distance_to_the_next_conduction_band_eV": 0.24, "hole_mass_mₑ": 1.2, "hole_masses_by_direction_mₑ": {"at 11° from a": 0.63, "along b": 1.3, "at 11° from the normal to the ab plane": 6.8}, "hole_density_of_states_mass_mₑ": 2.1, "effective_density_of_valence_states_at_300_K_per_cm3": 7.6e+19, "valence_top_at": "zone-boundary point k = (0, 0, 0.5)", "distance_to_the_next_valence_band_eV": 0.05}, "ground_state": {"method": "r²SCAN", "program": "dft", "energy_above_hull_meV_per_atom": 7, "magnetic_order": "none"}, "run_times": {"this_property": ["r²SCAN single point with band energies, 5 runs (14 atoms, 36 k-points): from 7 s (bands at 64 k-points) to 21 s (bands at 320 k-points) on 16 vCPUs (AMD EPYC), summing to 71 s.", "r²SCAN single point with band energies (14 atoms, 36 k-points, bands at 1 k-point): 8 s on 4 vCPUs (AMD EPYC).", "BoltzTraP2, band interpolation and Boltzmann transport (14 atoms, 6 bands, 565 irreducible k-points): 6 s on 4 vCPUs (AMD EPYC).", "Together these used 20 vCPU-minutes."]}}